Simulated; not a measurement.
{"material": "amorphous SiO₂/largely crystalline HfO₂ with an oxide layer of 75% Nb and 25% Lu", "family": "dipole layers between amorphous silica and largely crystalline hafnia", "design": {"dopant": "Lu", "codopant": "Nb", "share": 75}, "added_cations_1e14_per_cm2": {"Lu": 1.81, "Nb": 5.44}, "method": "Learned potentials made this structure. NEP89 quenched the two films, and PET-MAD relaxed them, and then, with every mass set to 25 u, melted the middle of the stack at 5000 K, held it at 3200 K for 4.5 ps, cooled it to 1400 K in 9 ps and then to 100 K, and relaxed it. r²SCAN at 500 eV (PAW, Γ point, dipole correction) then relaxed it for up to 12 steps, towards 0.12 eV/Å. Atoms tagged 0 stayed where the potentials put them, and those tagged 2 moved as one body. The undoped stacks' and crystalline oxides' values were calculated beforehand in the DFT code, with the same PAW files. A threshold shift is the vacuum step of a blank, which is the same stack with a layer of HfO₂, less this stack's.", "check_against_measurements": "This method missed its check: for six elements, differences between mean shifts were 0.32 V off, where 0.25 was allowed and predicting no change gives 0.44. That supports a large change's direction, and not its size. The other quantities are unchecked. No measured shift was compared for Lu. No measured shift was compared for Nb.", "limits": "There is no silicon channel, gate metal or fixed charge, and the layer was put at the interface by hand. The potentials have no explicit long-range electrostatics. PET-MAD's energies favour large dipoles more than r²SCAN's do, so it probably exaggerates differences between layers. The slab's free faces can set its gap. The melt's height is fixed by an assumed volume for each oxide, which the added thickness mostly repeats.", "note": "This is one small glass. Its step scatters from glass to glass by 0.6 to 1.2 V, depending on the layer, so only the mean of many is a prediction. A state's shares are as the DFT code divides it among the atoms, and another division would give other shares.", "zero_of_the_shifts": "The blank only adds HfO₂ to HfO₂, which should shift nothing, yet its vacuum step lies 0.26 ± 0.05 V from that of the stack with no layer, for an unknown cause. So the zero of these shifts is unsure by about that much, and those from the blank were mostly more negative than the measured ones. This layer's mean shift is negative from the blank and positive from the stack with no layer, so the calculation doesn't show which way it moves a threshold.", "threshold_shift_of_all_cells_V": {"mean": -0.07, "standard_error": 0.066, "cells": 128, "mean_from_the_stack_with_no_layer": 0.194}, "r2SCAN": {"vacuum_step_hafnia_less_silica_eV": -1.691, "slab_gap_eV": 3.723, "highest_filled_state_shares": {"Si": 0.0, "O": 0.95, "Hf": 0.05, "Lu": 0.0, "Nb": 0.0}, "lowest_empty_state_shares": {"Si": 0.02, "O": 0.32, "Hf": 0.02, "Lu": 0.0, "Nb": 0.64}, "threshold_shift_V": -0.711, "largest_force_left_eV_per_angstrom": 0.098, "dopants": {"Lu": {"effective_coordination_number": 5.42, "oxygen_bond_angstrom": 2.222, "share_of_its_oxygens_on_Si": 0.17, "share_of_its_oxygens_on_Hf": 0.67}, "Nb": {"effective_coordination_number": 4.48, "oxygen_bond_angstrom": 1.904, "share_of_its_oxygens_on_Si": 0.33, "share_of_its_oxygens_on_Hf": 0.56}}, "Si_O_Si_bridges": 42, "oxygens_on_one_Si": 12, "O_O_bonds": 0}, "structure_from_the_learned_potentials": {"cell_angstrom": [10.5, 10.5, 30.0], "elements": "Si O O O O O Si Si Si O O Si O O O O Si O Si O O Si Si O O O Si O O Si O O Si Si O Si O Si O O Si Si Si O O O O O Si O O O O O O O O O Si O O O Si O Si O Si O O O Si O Hf Hf Hf O O O O O O O O O O O O Hf Hf Hf O O Hf Hf Hf O Hf Hf O Hf Hf O O O O O Hf O O O Hf Hf O Hf O O O Hf O Hf O O O O O O O O Hf O O O O O O Hf Hf Hf O Hf O O O O O O O O Lu Nb O O O O O O Nb Nb Lu Nb O O Nb O Nb O O O O O", "tags": "11100010111010010101100000010100011110001100100101010010101101101001010122221122211221111112112221212121112211112111221221111222221221212221112211111111111111111111111111", "positions_angstrom": [[9.571, 6.079, 11.28], [8.95, 5.224, 10.056], [3.604, 0.606, 9.606], [1.648, 9.165, 5.801], [3.771, 7.743, 5.423], [7.476, 1.032, 6.064], [10.034, 2.743, 13.152], [8.667, 5.42, 8.477], [9.596, 5.48, 14.238], [8.56, 2.076, 13.006], [4.113, 2.952, 14.12], [5.131, 8.196, 6.21], [2.597, 1.612, 11.906], [7.151, 5.95, 8.357], [3.136, 3.356, 7.366], [5.23, 8.271, 15.022], [9.757, 3.975, 6.455], [9.044, 5.535, 12.717], [4.71, 3.02, 7.338], [5.148, 9.016, 11.548], [1.842, 4.16, 9.666], [0.182, 9.459, 6.417], [2.316, 7.725, 6.119], [6.136, 0.165, 8.086], [9.752, 8.157, 6.08], [8.655, 4.036, 7.643], [6.038, 0.501, 6.527], [2.592, 9.524, 11.496], [9.465, 2.635, 5.65], [1.424, 4.479, 11.203], [4.958, 1.707, 6.4], [1.26, 6.576, 5.7], [10.224, 6.617, 6.265], [3.683, 8.35, 11.462], [7.783, 9.187, 15.863], [5.135, 4.146, 14.62], [7.695, 9.617, 11.383], [5.891, 5.716, 7.368], [1.317, 1.88, 8.668], [0.708, 3.971, 7.172], [5.167, 1.091, 9.228], [3.477, 5.745, 13.132], [0.189, 0.71, 8.827], [9.818, 6.382, 7.836], [6.157, 0.418, 13.053], [0.458, 9.828, 7.993], [9.933, 0.17, 5.701], [5.999, 0.91, 10.577], [9.016, 1.282, 6.418], [0.362, 3.4, 11.886], [6.062, 6.858, 6.194], [0.752, 0.335, 10.334], [9.345, 1.273, 8.038], [4.539, 5.926, 8.26], [3.57, 7.526, 10.088], [2.402, 7.455, 7.73], [9.185, 7.622, 11.188], [9.585, 5.311, 5.527], [2.372, 0.456, 10.761], [2.752, 4.677, 12.12], [4.741, 8.423, 7.781], [3.418, 7.27, 12.625], [8.547, 8.597, 12.315], [5.104, 2.772, 8.883], [6.232, 10.2, 11.609], [5.697, 9.625, 5.704], [1.774, 3.389, 8.237], [0.678, 5.91, 11.211], [5.662, 4.224, 6.769], [6.599, 3.46, 14.369], [3.788, 7.325, 8.536], [7.515, 7.798, 13.328], [4.397, 4.518, 24.137], [7.897, 9.771, 24.155], [6.146, 1.854, 23.04], [7.897, 0.739, 22.763], [9.668, 9.448, 20.668], [5.016, 5.302, 13.46], [6.148, 8.476, 24.524], [4.398, 3.265, 22.552], [7.9, 8.52, 22.57], [4.214, 7.209, 18.831], [2.595, 7.525, 20.918], [6.144, 5.666, 24.57], [6.143, 0.42, 24.576], [8.493, 10.225, 18.439], [3.055, 10.05, 20.18], [8.785, 5.915, 17.39], [2.246, 6.451, 19.077], [5.198, 5.7, 17.823], [6.436, 7.112, 20.901], [4.397, 0.738, 22.755], [1.267, 9.193, 20.655], [0.746, 3.294, 20.421], [4.396, 9.772, 24.152], [0.896, 0.739, 22.756], [0.896, 4.52, 24.142], [8.036, 5.192, 20.684], [4.399, 8.518, 22.569], [2.612, 0.983, 18.788], [7.895, 4.518, 24.141], [9.515, 4.038, 17.103], [2.647, 0.422, 24.573], [1.311, 2.684, 18.486], [0.746, 0.041, 19.065], [4.333, 1.894, 18.784], [2.648, 7.108, 23.049], [9.643, 3.226, 24.516], [8.469, 6.011, 15.307], [10.391, 1.24, 16.642], [4.521, 2.976, 20.353], [7.852, 1.043, 20.107], [9.65, 8.478, 24.526], [8.066, 8.363, 20.325], [1.824, 2.951, 15.445], [0.014, 9.032, 16.395], [7.897, 5.994, 22.757], [9.646, 1.857, 23.044], [2.579, 2.182, 20.851], [9.648, 7.109, 23.05], [2.648, 5.667, 24.57], [6.746, 6.73, 16.866], [0.948, 8.037, 19.06], [6.658, 9.841, 20.347], [9.606, 1.853, 20.899], [2.648, 3.227, 24.508], [0.892, 3.266, 22.558], [9.648, 0.422, 24.577], [2.647, 1.855, 23.039], [7.896, 3.266, 22.555], [1.913, 4.86, 20.121], [9.646, 5.667, 24.57], [0.898, 5.991, 22.756], [9.608, 4.336, 20.08], [0.897, 8.517, 22.568], [4.086, 9.778, 15.985], [0.897, 9.773, 24.151], [6.147, 7.109, 23.049], [6.146, 3.224, 24.509], [6.912, 0.349, 17.117], [6.243, 2.085, 20.951], [0.531, 6.218, 17.34], [4.398, 5.991, 22.752], [2.647, 8.479, 24.522], [7.172, 1.792, 18.445], [9.241, 6.767, 20.961], [0.376, 6.396, 14.584], [8.185, 1.14, 15.501], [4.709, 8.647, 20.309], [6.972, 1.652, 14.204], [8.882, 7.706, 18.461], [3.033, 5.727, 17.291], [4.95, 4.615, 19.46], [5.66, 0.884, 15.553], [2.81, 5.573, 14.586], [2.634, 8.18, 15.924], [10.129, 9.264, 18.13], [0.467, 2.903, 16.76], [9.918, 10.421, 14.899], [1.842, 6.549, 15.908], [3.083, 0.316, 14.393], [5.358, 9.7, 17.554], [6.951, 7.73, 15.169], [9.949, 3.867, 14.376], [2.56, 1.916, 13.845], [0.505, 1.544, 13.727], [5.116, 4.587, 16.146], [9.606, 9.344, 13.218], [2.745, 0.214, 17.047], [7.429, 5.345, 18.807]]}, "structure_after_r2SCAN": {"cell_angstrom": [10.5, 10.5, 30.0], "elements": "Si O O O O O Si Si Si O O Si O O O O Si O Si O O Si Si O O O Si O O Si O O Si Si O Si O Si O O Si Si Si O O O O O Si O O O O O O O O O Si O O O Si O Si O Si O O O Si O Hf Hf Hf O O O O O O O O O O O O Hf Hf Hf O O Hf Hf Hf O Hf Hf O Hf Hf O O O O O Hf O O O Hf Hf O Hf O O O Hf O Hf O O O O O O O O Hf O O O O O O Hf Hf Hf O Hf O O O O O O O O Lu Nb O O O O O O Nb Nb Lu Nb O O Nb O Nb O O O O O", "tags": "11100010111010010101100000010100011110001100100101010010101101101001010122221122211221111112112221212121112211112111221221111222221221212221112211111111111111111111111111", "positions_angstrom": [[9.773, 6.14, 11.174], [9.033, 5.247, 10.042], [3.633, 0.576, 9.555], [1.648, 9.165, 5.801], [3.771, 7.743, 5.423], [7.476, 1.032, 6.064], [10.306, 2.795, 13.071], [8.667, 5.42, 8.477], [9.955, 5.558, 14.129], [8.839, 2.17, 12.823], [4.37, 3.012, 14.02], [5.131, 8.196, 6.21], [2.737, 1.625, 11.836], [7.151, 5.95, 8.357], [3.136, 3.356, 7.366], [5.655, 8.399, 14.886], [9.757, 3.975, 6.455], [9.331, 5.629, 12.644], [4.71, 3.02, 7.338], [5.236, 9.074, 11.527], [1.996, 4.18, 9.612], [0.182, 9.459, 6.417], [2.316, 7.725, 6.119], [6.136, 0.165, 8.086], [9.752, 8.157, 6.08], [8.655, 4.036, 7.643], [6.038, 0.501, 6.527], [2.654, 9.541, 11.499], [9.465, 2.635, 5.65], [1.632, 4.549, 11.134], [4.958, 1.707, 6.4], [1.26, 6.576, 5.7], [10.224, 6.617, 6.265], [3.777, 8.397, 11.45], [8.25, 9.335, 15.675], [5.429, 4.208, 14.458], [7.788, 9.561, 11.122], [5.891, 5.716, 7.368], [1.317, 1.88, 8.668], [0.708, 3.971, 7.172], [5.185, 1.097, 9.218], [3.716, 5.78, 13.048], [0.189, 0.71, 8.827], [9.818, 6.382, 7.836], [6.551, 0.365, 12.978], [0.458, 9.828, 7.993], [9.933, 0.17, 5.701], [6.027, 0.95, 10.568], [9.016, 1.282, 6.418], [0.615, 3.454, 11.811], [6.062, 6.858, 6.194], [0.793, 0.334, 10.327], [9.345, 1.273, 8.038], [4.539, 5.926, 8.26], [3.626, 7.554, 10.09], [2.402, 7.455, 7.73], [9.436, 7.689, 11.034], [9.585, 5.311, 5.527], [2.422, 0.453, 10.727], [2.974, 4.752, 12.017], [4.741, 8.423, 7.781], [3.573, 7.325, 12.634], [8.755, 8.693, 12.103], [5.104, 2.772, 8.883], [6.38, 10.202, 11.518], [5.697, 9.625, 5.704], [1.774, 3.389, 8.237], [0.875, 5.968, 11.068], [5.662, 4.224, 6.769], [6.877, 3.525, 14.135], [3.788, 7.325, 8.536], [7.844, 7.863, 13.2], [4.842, 4.643, 23.953], [8.343, 9.896, 23.971], [6.592, 1.979, 22.856], [8.342, 0.864, 22.578], [10.098, 9.583, 20.51], [5.268, 5.354, 13.29], [6.594, 8.601, 24.34], [4.844, 3.39, 22.368], [8.346, 8.645, 22.386], [4.634, 7.332, 18.655], [3.003, 7.632, 20.732], [6.59, 5.791, 24.385], [6.589, 0.545, 24.392], [8.838, 10.22, 18.34], [3.506, 10.165, 20.031], [9.27, 6.018, 17.277], [2.653, 6.585, 18.9], [5.586, 5.818, 17.646], [6.903, 7.226, 20.707], [4.842, 0.863, 22.571], [1.696, 9.312, 20.47], [1.179, 3.419, 20.252], [4.842, 9.898, 23.968], [1.342, 0.864, 22.572], [1.342, 4.645, 23.958], [8.46, 5.324, 20.529], [4.845, 8.643, 22.384], [3.074, 1.104, 18.668], [8.341, 4.643, 23.956], [9.936, 4.066, 16.979], [3.092, 0.547, 24.389], [1.66, 2.729, 18.322], [1.186, 0.21, 18.974], [4.758, 2.086, 18.573], [3.094, 7.233, 22.865], [10.089, 3.351, 24.331], [8.868, 6.114, 15.222], [10.644, 1.026, 16.725], [4.971, 3.121, 20.172], [8.299, 1.138, 19.975], [10.095, 8.604, 24.341], [8.535, 8.494, 20.076], [2.102, 2.836, 15.418], [0.477, 9.005, 16.19], [8.343, 6.119, 22.573], [10.092, 1.982, 22.86], [3.029, 2.306, 20.668], [10.094, 7.234, 22.866], [3.094, 5.792, 24.386], [7.124, 6.872, 16.739], [1.414, 8.236, 18.816], [7.095, 9.957, 20.238], [10.053, 1.982, 20.729], [3.094, 3.352, 24.324], [1.338, 3.391, 22.374], [10.094, 0.547, 24.393], [3.092, 1.98, 22.854], [8.342, 3.392, 22.371], [2.375, 4.954, 19.908], [10.092, 5.792, 24.386], [1.344, 6.116, 22.572], [10.058, 4.485, 19.948], [1.343, 8.642, 22.384], [4.515, 9.872, 15.884], [1.342, 9.898, 23.967], [6.593, 7.234, 22.864], [6.591, 3.349, 24.325], [7.35, 0.483, 16.978], [6.684, 2.211, 20.766], [0.98, 6.255, 17.247], [4.844, 6.116, 22.567], [3.092, 8.604, 24.338], [7.672, 1.907, 18.298], [9.682, 6.906, 20.776], [0.75, 6.465, 14.438], [8.569, 1.326, 15.335], [5.181, 8.772, 20.12], [7.304, 1.725, 14.035], [9.403, 7.83, 18.239], [3.463, 5.85, 17.138], [5.457, 4.764, 19.324], [6.034, 0.983, 15.435], [3.118, 5.517, 14.523], [3.111, 8.232, 15.768], [10.605, 9.497, 17.899], [0.716, 2.766, 16.671], [10.183, 10.391, 14.751], [2.222, 6.647, 15.777], [3.439, 0.355, 14.29], [5.81, 9.82, 17.453], [7.36, 7.844, 15.056], [10.262, 3.938, 14.27], [2.843, 1.933, 13.762], [0.745, 1.592, 13.684], [5.513, 4.674, 15.976], [9.779, 9.561, 12.941], [3.15, 0.233, 16.965], [7.918, 5.472, 18.647]]}, "run_times": ["melt and quench of 2 cells with the learned potential PET-MAD, 64 runs (170 atoms): 2,197 to 5,024 s each on 4 vCPUs (AMD EPYC, Intel Xeon).", "r²SCAN relaxation, 128 runs (170 atoms): 110 to 1,292 s each on 16 vCPUs (AMD EPYC, Intel Xeon).", "HSE06 single point, 4 runs (170 atoms): 473 to 808 s each on 16 vCPUs (AMD EPYC, Intel Xeon)."]}